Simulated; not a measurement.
{"formula": "BeGeP2", "space_group": "I-42d", "property": "Seebeck coefficient against doping and temperature", "of": {"carriers": "holes"}, "method": {"name": "Boltzmann equation at a constant relaxation time, on r²SCAN's bands with spin–orbit coupling", "program": "The DFT code and BoltzTraP2 26.3.1"}, "notes": ["BoltzTraP2 interpolated the bands from 321 k-points that symmetry leaves distinct, and misses further points near the edges by about 1 meV.", "Each mass is that of one parabolic band with as many holes and the same conductivity or Seebeck coefficient.", "The values without an axis are for grains of all orientations side by side.", "While one sign of carrier conducts, the coefficient depends on how the relaxation time changes with energy, and not on its length. The second set of values has scattering in proportion to the density of states, which in doped crystals missed measurements by more, nearly always falling short, and sometimes had the wrong sign.", "The highest power factor is sought among the dopings of 10¹⁷ to 10²¹ per cm³ that give the coefficient the carriers' own sign, and leave the Fermi level within 0.5 eV of the gap.", "Doping only moves the Fermi level in the static crystal's bands, which is crude at 10²¹ per cm³. Phonon drag and polarons are left out, and whether the crystal can be so doped or so heated isn't calculated.", "The remaining notes are on the crystal's structure and ground state.", "The gap in r²SCAN is typically 20 to 30% too narrow, by our tests."], "caution": "Some of these results are doubtful; see the notes after them.", "values": {"net_doping_per_cm3": [1e+18, 1e+19, 1e+20, 1e+21], "seebeck_coefficient_microvolt_per_K": {"300 K": [499, 307, 144, 39], "600 K": [611, 414, 226, 76], "900 K": [658, 470, 277, 108]}, "seebeck_coefficient_with_scattering_by_density_of_states_microvolt_per_K": {"300 K": [388, 209, 89, 23], "600 K": [527, 333, 163, 46], "900 K": [581, 401, 215, 69]}, "seebeck_coefficient_by_axis_microvolt_per_K": {"a": {"300 K": [498, 306, 143, 39], "600 K": [610, 413, 225, 76], "900 K": [656, 469, 276, 108]}, "c": {"300 K": [501, 309, 146, 40], "600 K": [613, 416, 228, 77], "900 K": [663, 472, 278, 109]}}, "conductivity_over_relaxation_time_1e18_per_ohm_m_s": {"300 K": [0.065, 0.65, 6.5, 64], "600 K": [0.065, 0.65, 6.5, 63], "900 K": [0.065, 0.65, 6.4, 62]}, "conductivity_over_relaxation_time_by_axis_1e18_per_ohm_m_s": {"a": {"300 K": [0.067, 0.67, 6.7, 65], "600 K": [0.067, 0.67, 6.7, 64], "900 K": [0.067, 0.66, 6.5, 62]}, "c": {"300 K": [0.061, 0.61, 6.2, 63], "600 K": [0.062, 0.63, 6.3, 62], "900 K": [0.063, 0.62, 6.2, 60]}}, "undoped_seebeck_coefficient_microvolt_per_K": {"600 K": 77, "900 K": 90}, "undoped_seebeck_coefficient_with_scattering_by_density_of_states_microvolt_per_K": {"600 K": -278, "900 K": -155}, "undoped_seebeck_coefficient_by_axis_microvolt_per_K": {"a": {"600 K": -16, "900 K": 25}, "c": {"600 K": 339, "900 K": 267}}, "undoped_conductivity_over_relaxation_time_1e18_per_ohm_m_s": {"600 K": 0.00013, "900 K": 0.0098}, "undoped_conductivity_over_relaxation_time_by_axis_1e18_per_ohm_m_s": {"a": {"600 K": 0.00014, "900 K": 0.011}, "c": {"600 K": 0.0001, "900 K": 0.0079}}, "undoped_carriers_of_each_sign_per_cm3": {"600 K": 1000000000000000.0, "900 K": 8.1e+16}, "fermi_level_below_the_valence_band_top_eV": {"300 K": [-0.07, 0.0, 0.08, 0.3], "600 K": [-0.21, -0.09, 0.05, 0.3], "900 K": [-0.38, -0.2, -0.01, 0.28]}, "conductivity_mass_in_electron_masses": {"300 K": [0.43, 0.43, 0.43, 0.44], "600 K": [0.43, 0.43, 0.43, 0.45], "900 K": [0.44, 0.44, 0.44, 0.46]}, "seebeck_mass_in_electron_masses": {"300 K": [1.0, 1.1, 1.2, 1.3], "600 K": [1.2, 1.2, 1.3, 1.3], "900 K": [1.3, 1.3, 1.3, 1.3]}, "highest_power_factor_over_relaxation_time_1e10_W_per_m_K2_s": {"300 K": 14, "600 K": 43, "900 K": 75}, "doping_at_that_power_factor_per_cm3": {"300 K": 2e+20, "600 K": 4e+20, "900 K": 6e+20}, "seebeck_coefficient_at_that_power_factor_microvolt_per_K": {"300 K": 103, "600 K": 128, "900 K": 140}, "gap_of_these_bands_eV": 1.11}, "structure": {"cell": {"a": 5.185, "c": 10.399}, "sites": [["Be", "4a", 0, 0, 0], ["Ge", "4b", 0, 0, 0.5], ["P", "8d", 0.2245, 0.25, 0.125]], "relaxed_in": "r²SCAN", "starting_structure": "a calculated one from the Materials Project"}, "ground_state": {"method": "r²SCAN", "program": "dft", "energy_above_hull_meV_per_atom": 0, "magnetic_order": "none"}, "notes_on_the_results": {"notes": ["The undoped crystal's own electrons and holes change the coefficient by 10 μV/K or more up to 10¹⁸ per cm³ at 900 K, and the second set's often at heavier doping and lower temperature too. Those values hang on the gap, and on giving electrons and holes the same relaxation time. r²SCAN usually makes a gap too narrow. HSE06 gives these bands a gap of 1.58 eV.", "The bands have a gap of 1.11 eV, against a gap of 1.14 eV without spin–orbit coupling.", "Within 0.3 eV of their top, the valence bands have maxima at Γ (one valley), at Γ (one valley, 0.02 eV lower) and at Γ (one valley, 0.10 eV lower).", "The undoped values hang on the gap, and the coefficient above all on the assumption that electrons and holes have the same relaxation time. At 600 and 900 K the two sets disagree even in its sign, so the bands alone don't settle it. At 600 and 900 K they hold only for a perfect crystal, since a real one's defects can outnumber so few carriers. At 600 K the coefficient can be tens of μV/K off, since the sums count no state over 18 kT from the Fermi level. At 300 K the gap is too wide for the sums to give them."], "on_the_method": {"known_error": "In our only tests with gaps over 1 eV in r²SCAN, on three oxides and TiCoSb, whose gaps reach 2.2 eV, it fell short of all 14 measured coefficients, typically by a third."}}, "run_times": {"this_property": ["r²SCAN+SOC single point with band energies, 4 runs (8 atoms, 75 k-points): from 8 s (bands at 30 k-points) to 21 s (bands at 163 k-points) on 16 vCPUs (AMD EPYC), summing to 57 s.", "BoltzTraP2, band interpolation and Boltzmann transport (8 atoms, 14 bands, 321 irreducible k-points): 14 s on 4 vCPUs (Intel Xeon).", "BoltzTraP2, band interpolation and search for valleys (8 atoms, 14 bands, 321 irreducible k-points): 18 s on 4 vCPUs (Intel Xeon).", "Together these used 17 vCPU-minutes."]}}